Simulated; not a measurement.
{"formula": "LiB13C2", "space_group": "Imma", "property": "point defect", "of": {"defect": "interstitial H"}, "method": {"name": "r²SCAN supercell at one k-point, searched from several starting structures in PBEsol, corrected for its size, and set against HSE06's band edges", "program": "VASP 6.6.1, with our DFT code for the band edges and the permittivity, and pydefect 0.10.1 for the correction", "known_error": "Hydrogen's levels were 0.07 eV from measured ones on average in eight semiconductors, though in wide gaps it came out deep where a shallow state is also seen; formation energies were 0.5 eV off for Schottky and Frenkel pairs, nearly all in halides, and a like calculation of neutral oxygen vacancies was 0.8 eV off."}, "notes": ["Charges from +1 to −1 were calculated, in a supercell of 128 atoms whose images lie 9.8 Å apart. There, at one mean-value k-point, away from Γ, VASP relaxed twelve defect structures with PBEsol, and then, with r²SCAN, the best at each charge that the defect held. A relaxation stops, often at its first step in the second functional, once it is predicted to gain under 4 meV more in the first or 8 meV in the second, and that gain is counted. One that runs out of steps may have up to 50 meV left. The size correction (after Kumagai and Oba) uses a static permittivity of 9.3 to 19.3 by axis.", "Only its likeliest places were calculated, so a lower one may have been missed. Only the nearest neighbours are listed, so longer bonds may be left out. HSE06 often makes so wide a gap too narrow, by a few tenths of an eV or, in the widest, by over 2 eV, so levels may lie further from one edge or both than is given, and one just inside the true gap may be missed. The edges' error also passes into the formation energies of charged states, and of those with a shallow or localised carrier.", "The remaining notes are on the crystal's structure and ground state.", "The gap in r²SCAN is typically 20 to 30% too narrow, by our tests."], "values": {"host_band_gap_eV": 3.39, "stable_charges": [1, -1], "transition_levels": [{"charges": "+1/-1", "above_valence_band_eV": 1.33, "below_conduction_band_eV": 2.06}], "formation_energy_with_fermi_level_at_valence_band_top_eV": {"+1": -0.11, "-1": 2.54}, "formation_energy_with_fermi_level_in_mid_gap_eV": 0.85, "growth_for_these_energies": {"favours_the_defect": "most", "chemical_potentials_from_elements_at_0_K_eV": {"H": -0.71}, "in_equilibrium_with": ["H₂ gas at 1000 K and 1 bar"]}}, "structure": {"cell": {"a": 5.664, "b": 10.81, "c": 8.028}, "sites": [["Li", "4e", 0, 0.25, 0.1962], ["B", "4e", 0, 0.25, 0.8641], ["B", "8h", 0, 0.0738, 0.6772], ["B", "8h", 0, 0.1667, 0.4878], ["B", "16j", 0.1604, 0.0689, 0.3408], ["B", "16j", 0.2469, 0.0717, 0.9485], ["C", "8h", 0, 0.1193, 0.8704]], "relaxed_in": "r²SCAN", "starting_structure": "a calculated one from the Materials Project"}, "ground_state": {"method": "r²SCAN", "program": "our DFT code", "energy_above_hull_meV_per_atom": 0, "magnetic_order": "none"}, "notes_on_the_results": {"notes": ["Aligned by the mean electrostatic potential, HSE06's valence-band top lies 0.48 eV below r²SCAN's, and its conduction-band bottom 0.10 eV above r²SCAN's, whose gap is 2.81 eV with the supercell's settings. Unless it is said below, a deep level stays put while those edges move, so its depth changes by that edge's shift.", "The level (+1/−1) takes more than one electron at once (negative U), and there the charge 0 lies 1.17 eV higher by a hydrogen-like estimate.", "At a charge of +1, it has 2 B at 1.30 Å. At a charge of −1, it has 2 B at 1.32 Å.", "H₂ is taken as no richer than at 1000 K and 1 bar, and all else is at 0 K. With the Fermi level less than 0.11 eV above the valence-band top, or less than 0.85 eV below the conduction-band bottom, its energy is below zero, so it would form until it had pushed the Fermi level back."]}, "run_times": {"this_property": ["Our DFT code, r²SCAN single point (32 atoms, 45 k-points): 7 s on 4 vCPUs (Intel Xeon).", "Our DFT code, HSE06 single point with band energies (32 atoms, 45 k-points, bands at 4 k-points): 1.7 min on 16 vCPUs (AMD EPYC).", "Our DFT code, r²SCAN single point with band energies (32 atoms, 75 k-points, bands at 4 k-points): 9 s on 4 vCPUs (Intel Xeon).", "Our DFT code, r²SCAN DFPT Γ-point phonons, permittivity and Born charges with their ground state (32 atoms, 45 k-points, further k-points of its own for the field's response): 51 s on 16 vCPUs (AMD EPYC).", "Our DFT code, r²SCAN DFPT Γ-point phonons with their ground state (32 atoms, 160 k-points): 94 s on 16 vCPUs (AMD EPYC).", "pydefect, finite-size charge corrections, 12 runs: 2 to 4 s each on 4 vCPUs, summing to 34 s.", "Its runs, timed or not, include those on the perfect crystal, and any on an element, but not those behind its hull of competing phases."]}}